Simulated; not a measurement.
{"formula": "AgReCl6", "space_group": "R-3", "property": "plasma frequency and Fermi velocity", "method": {"name": "r²SCAN", "program": "The DFT code and BoltzTraP2 26.3.1", "known_error": "In our tests on 28 metals, its plasma frequencies missed the measured ones by 13% in the median and were mostly too high, most of all in the magnets Fe and FeSn, at 1.7 and 2.6 times the measured."}, "notes": ["BoltzTraP2 interpolated the bands from 568 irreducible k-points. The sums over the Fermi surface are at 300 K, without spin–orbit coupling. The plasma frequency is Drude's, unscreened. All electrons are taken to have one mean free path λ, which isn't calculated. Correlations that make electrons heavier are left out.", "These are the figures of the magnetic order that is given, and can change much with that order.", "The remaining notes are on the crystal's structure and ground state.", "Without a U, r²SCAN can turn an insulating oxide or halide with moments into a metal.", "The magnetic orders were compared without spin–orbit coupling, which is strong on Re, and can change which is lowest.", "r²SCAN can give a metal moments that are too large, or that the real one lacks, and can choose the wrong order."], "caution": "The crystal's structure or ground state is in some doubt; see the notes after the results.", "structure": {"cell": {"a": 6.181, "c": 17.08}, "sites": [["Ag", "3a", 0, 0, 0], ["Re", "3b", 0, 0, 0.5], ["Cl", "18f", 0.0196, 0.3176, 0.422]], "relaxed_in": "r²SCAN", "starting_structure": "a calculated one from the Alexandria database"}, "values": {"plasma_frequency_eV": 1.17, "rms_fermi_velocity_1e5_m_per_s": 1.72, "resistivity_times_mean_free_path_1e-16_ohm_m2": 65.7, "lowest_plasma_frequency_eV": 1.13, "highest_plasma_frequency_eV": 1.23, "resistivity_times_mean_free_path_along_best_axis_1e-16_ohm_m2": 60.2, "resistivity_times_mean_free_path_along_worst_axis_1e-16_ohm_m2": 68.9, "spin_polarisation_of_current_percent": 100}, "ground_state": {"method": "r²SCAN", "program": "dft", "energy_above_hull_meV_per_atom": 0, "magnetic_order": "ferromagnetic"}, "notes_on_the_results": {"notes": ["The plasma frequency is 1.13 eV in the ab plane and 1.23 along c, with a root mean square of 1.17.", "The resistivity times λ is 68.9 × 10⁻¹⁶ Ω m² in the ab plane and 60.2 along c, with a harmonic mean of 65.7.", "The mean plasma frequency is 1.17 eV for the majority spin and 0.00 eV for the minority spin, which add in squares. In these sums the two spins have 0.42 and 0.00 states per eV and atom. With one relaxation time, the current's spin polarisation is 100%, in favour of the majority spin.", "The remaining notes are on the crystal's structure and ground state.", "The Re ions lie on a symmetry axis and, by a rough count from the net moment, may have their d level partly filled. Uniform strains that split it led to no clearly lower state, but no run started from a Jahn–Teller distortion that alternates from ion to ion. So r²SCAN could have missed a gap that needs such a distortion, or an order of the orbitals or charges.", "Spin–orbit coupling takes the ground state's density of states at the Fermi level from 0.47 to 0.37 per eV per atom."]}, "run_times": {"this_property": ["r²SCAN single point with band energies, 5 runs (8 atoms, 8×8×8 k-mesh, spin-polarised): from 7 s (bands at 74 k-points) to 52 s (bands at 568 k-points) on 16 vCPUs, summing to 93 s.", "BoltzTraP2, band interpolation and Boltzmann transport, 3 runs (8 atoms, 3 bands): from 2 s (74 irreducible k-points) to 5 s (568 irreducible k-points) on 4 vCPUs (AMD EPYC), summing to 10 s.", "Together these used 25 vCPU-minutes."]}}